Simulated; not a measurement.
{"formula": "TaTe4I", "space_group": "P-1", "property": "refractive index and optical absorption", "method": {"name": "r²SCAN with spin–orbit coupling, by independent particles, with the shift that would give HSE06's gap without the coupling, and without excitons, local fields or phonons", "program": "dft", "known_error": "In our tests it missed 15 measured gaps of compounds of Tl, Pb or Bi by 0.4 eV on average, mostly too low, and eight refractive indices were 4% too high."}, "notes": ["Each transition is smeared by 0.1 eV, which limits how well an onset is placed.", "Local fields would lower the index and the absorption most for light polarised perpendicular to its layers. In our tests on four layered semiconductors, that index less the one within the layers was 0.2 to 0.6 too high, so a large birefringence may be half the real one, and a small one many times too small or of the wrong sign.", "The onsets share the error of HSE06's gap. We have no test on such crystals, and in our tests on other compounds of early transition metals HSE06 was usually wider than the measured gap, mostly an edge of absorption, by 0.4 to 1.0 eV."], "caution": "The crystal's structure or ground state is in some doubt; see the notes after the results.", "structure": {"cell": {"a": 6.729, "b": 7.918, "c": 8.568, "alpha": 112.53, "beta": 102.53, "gamma": 101.03}, "sites": [["Ta", "2i", 0.2495, 0.0013, 0.4989], ["Te", "2i", 0.0315, 0.8773, 0.7069], ["Te", "2i", 0.1198, 0.3288, 0.6704], ["Te", "2i", 0.3836, 0.8568, 0.1916], ["Te", "2i", 0.4614, 0.7483, 0.5751], ["I", "2i", 0.2489, 0.4004, 0.0728]], "relaxed_in": "r²SCAN+rVV10", "starting_structure": "a calculated one from the Materials Project"}, "values": {"refractive_index_at_long_wavelengths": 4.11, "electronic_permittivity": 16.9, "refractive_index_at_589_nm": 3.69, "refractive_index_at_589_nm_by_polarisation": {"along a": 2.3, "at 32° from b": 3.64, "at 58° from c": 4.82}, "birefringence_at_long_wavelengths": 0.961, "birefringence_at_589_nm": 2.527, "abbe_number": null, "onset_of_direct_absorption_at_1_per_μm_eV": 0.68, "onset_above_band_gap_eV": 0.09, "onset_of_direct_absorption_at_10_per_μm_eV": 0.9, "direct_absorption_at_589_nm_per_μm": 34, "efficiency_of_an_ideal_solar_cell_0.5_μm_thick_by_direct_absorption_percent": 18.1}, "ground_state": {"method": "r²SCAN+rVV10", "program": "dft", "energy_above_hull_meV_per_atom": 0, "magnetic_order": "none"}, "notes_on_the_results": {"notes": ["Every transition is moved up by 0.18 eV, which without the coupling would make the least direct gap 0.69 eV, as in HSE06. The coupling narrows r²SCAN's least direct gap by 0.09 eV, to 0.41 eV, which the shift makes 0.59 eV. It narrows r²SCAN's band gap by 0.09 eV, and the same change turns the 0.68 eV in HSE06 into 0.59 eV.", "Some polarisation reaches 1 per μm at 0.63 eV, and at 0.78 eV all of them do, a spread of 0.15 eV. The first polarisation lies along a and the last at 9° from c, 85° apart.", "Up to 8 eV, the mean ε₂, smoothed, has peaks of 11 at 1.1 eV and 13 at 2.4 eV.", "Light of 589 nm lies above the direct gap, so the index there is the real part of a complex one, which we haven't tested and which can change fast with the wavelength. The mean index doesn't rise from 656 nm to 486, where it is 3.83 and 3.27, so it has no Abbe number.", "Sunlight (AM1.5G) offers 62.7 mA/cm² above the band gap of 0.59 eV, of which a film 500 nm thick on a mirror, with no reflection at its front, absorbs 60.8. With only the radiative loss of a perfect absorber with that gap, a film's efficiency would be 18.1%.", "Without the coupling, by the same functional and shift, absorption would reach 1 per μm at 0.78 eV, which is 0.10 eV above its band gap of 0.68 eV; the spread between polarisations would be 0.22 eV; at 589 nm the absorption would be 32 per μm and the index 3.67; a film's efficiency would be 21.2%.", "The remaining notes are on the crystal's structure and ground state.", "In r²SCAN+rVV10, a gap as narrow as this crystal's is often half the real one, or less."]}, "run_times": {"this_property": ["r²SCAN single point (12 atoms, 36 k-points): 15 s on 4 vCPUs (AMD EPYC).", "r²SCAN single point (12 atoms, 120 k-points): 14 s on 16 vCPUs (AMD EPYC).", "r²SCAN single point with band energies, 3 runs (12 atoms, 72 k-points): from 12 s (bands at 30 k-points) to 35 s (bands at 204 k-points) on 16 vCPUs (AMD EPYC), summing to 64 s.", "HSE06 single point with band energies (12 atoms, 48 k-points, bands at 8 k-points): 44 s on 32 vCPUs (AMD EPYC).", "HSE06 single point (12 atoms, 48 k-points): 3.1 min on 32 vCPUs (AMD EPYC).", "r²SCAN+SOC single point with band energies (12 atoms, 48 k-points, with a search for the band edges over many further k-points): 49 s on 16 vCPUs (AMD EPYC).", "r²SCAN+SOC single point with independent-particle optics (12 atoms, 36 k-points, 288-point k-mesh for the optics, 156 empty bands): 57 min on 16 vCPUs (AMD EPYC).", "r²SCAN single point with independent-particle optics, 2 runs (12 atoms, 78 empty bands): 1.7 min (36 k-points, 288-point k-mesh for the optics) and 19 min (96 k-points) on 16 vCPUs (AMD EPYC).", "Together these used 23 vCPU-hours."]}}